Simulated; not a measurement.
{"formula": "ThS", "space_group": "Fm-3m", "property": "relaxed structure and ground state", "method": {"name": "vdW-DF2", "program": "VASP 6.6.1", "in_general": "The crystal is relaxed with density functional theory in VASP, a plane-wave PAW code, using vdW-DF2, a nonlocal van der Waals functional, with spin. DFT starts from a learned potential's guess (PET-MAD or PET-OMat) where that lies near the starting structure, and from the starting structure too where the guess goes far. A few collinear magnetic orders are tried wherever a moment survives, and the relaxation keeps the starting symmetry unless such an order lowers it. All this is at 0 K, for perfectly ordered crystals, without zero-point energy, spin–orbit coupling or a Hubbard U. VASP gives the energies, forces and stresses, and our own optimiser moves the atoms and the cell, with the stress corrected for the finite cutoff."}, "notes": ["Thorium has no stable isotope, so this crystal is radioactive."], "values": {"volume_Å3_per_atom": 25.47, "density_g_per_cm3": 8.61, "formation_energy_eV_per_atom": -1.82, "band_gap_eV": 0.0, "magnetic_order": "none"}, "structure": {"cell": {"a": 5.885}, "sites": [["Th", "4a", 0, 0, 0], ["S", "4b", 0.5, 0.5, 0.5]], "relaxed_in": "vdW-DF2", "starting_structure": "a measured one from the Crystallography Open Database", "before_relaxation": {"space_group": "Fm-3m", "cell": {"a": 5.671}, "sites": [["Th", "4a", 0, 0, 0], ["S", "4b", 0.5, 0.5, 0.5]]}}, "measured": ["Measured at an unlisted temperature: a = 5.671 Å (Lovell et al., Journal of Nuclear Materials 39, 303, 1971; COD 1538652). The relaxed volume is 11.8% larger."], "notes_on_the_results": {"notes": ["Relaxed ThS: space group Fm-3m, 2 atoms in the primitive cell, 25.47 Å³ per atom, 8.61 g/cm³", "Neighbours: Th has 6 S at 2.94 Å [ThS₆ octahedron]. S has 6 Th at 2.94 Å.", "Formation energy: −1.820 eV per atom, from fcc Th (space group Fm-3m) and orthorhombic S₈ (space group Fddd).", "Magnetism: no moments. No lower state came from starting with parallel spins. The first, coarse run had moments, which died in the relaxation.", "Band gap (vdW-DF2): none, so it is a metal. The density of states at the Fermi level, averaged over about 0.1 eV, is 0.80 per eV per atom."]}, "run_times": {"this_calculation": ["VASP, vdW-DF2 single point, 3 runs (2 atoms, light settings): from 12 s (9×9×9 k-mesh) to 23 s (9×9×9 k-mesh, spin-polarised) on 16 vCPUs, summing to 50 s.", "The learned potential PET-OMat, finite-difference Hessian to precondition DFT's relaxation, 3 runs (2 atoms): 10 to 17 s each on 4 vCPUs (Intel Xeon), summing to 41 s.", "VASP, vdW-DF2 relaxation, 3 runs (2 atoms, 3 steps): from 54 s (1,024 k-points, spin-polarised) to 55 s (13×13×13 k-mesh) on 16 vCPUs (Intel Xeon), summing to 2.7 min.", "VASP, vdW-DF2 single point with band energies (2 atoms, 1,024 k-points, bands at 96 k-points): 31 s on 16 vCPUs (AMD EPYC).", "Together these used 68 vCPU-minutes."]}}